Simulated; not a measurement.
{"film": "amorphous WO₃", "guest": "Ti", "charge": "+4", "method": "Plane-wave PAW DFT in our DFT code, at Γ, in fixed periodic cells with one added atom of the guest. Many starts were proposed by a learned potential, and r²SCAN found every structure here, with a cutoff of 330 eV, coarse grids and a held total spin. Energies are single points at those structures, with a free spin and the program's search for lower electronic states, in r²SCAN, r²SCAN+rVV10 and PBEsol at 570 eV, and in HSE06 and DD-PBE0 at 510 eV. (The cutoffs are smooth, and the program's warnings quote their upper ends, 10% higher.) Another method may prefer another site, spin or path than r²SCAN's. DD-PBE0 is PBE0 with 1/ε∞ of exact exchange, here 0.29. A full shell with a wide gap was tested for a magnetic state only in r²SCAN. There is no spin–orbit coupling, and no thermal or zero-point term. A cell's highest filled and lowest empty Kohn–Sham levels are given where they lie at the guest, shifted for its images, which can put them outside the gap.", "cells": "The film is modelled by 6 periodic cells, with no surface, which were chosen from 7 for a low energy and a wide gap. First the learned potential PET-MAD-S 1.6 quenched them from the melt at a median rate of about 70 K/ps, with springs to keep hot anions from pairing. r²SCAN, in an earlier build of our DFT code, then aged each by keeping whichever of over 100 local disturbances lowered it, and r²SCAN+rVV10 relaxed it to zero stress. The cells that are wide enough to use are open ones, with large voids and many terminal O. This record uses 2 of them.", "check_against_measurements": "This film and charge haven't been checked. In the method's main check, which it missed, singly charged ions' barriers in SiO₂ and As₂Se₃ were about a quarter too low. Six looser comparisons were from 56% too low to 31% too high, and four disputed or doubtful measurements were missed by factors of 2 to 9.", "known_errors": "Cells' barriers scatter by a median 21% of their mean. A missed chain leaves a barrier too high, and a missed site too low. Searched twice as hard from another seed, 11 barriers under 2.8 eV moved by a mean of 7% (37% at worst). Higher ones are usually too high: 11 moved by a mean of 12% (39% at worst), mostly downwards. The RPA, at r²SCAN's structures, differed from 113 full shells' barriers by a mean of 4%, and VASP's r²SCAN from 14 barriers by 1%. In cells four times as large, 9 barriers at charge +1 moved by a mean of 1.4%, and 3 other saddles weren't found again. Real films have rarer and deeper traps, and other defects, than a few small cells do.", "film_alone": {"atoms_in_a_cell": {"O": 81, "W": 27}, "density_g_per_cm3": 5.0, "gap_at_Γ_eV": {"r²SCAN": 2.71, "r²SCAN+rVV10": 2.71, "PBEsol": 2.35, "HSE06": 3.7, "DD-PBE0": 4.81}}, "definitions": "A cell's barrier is the highest top on the lowest chain of hops found that takes the guest from its lowest site to a site at least 10 Å away, and counts from the lowest site. The search, in r²SCAN, pulled the guest from the low sites in many directions, ran elastic bands between some of them, converged the saddles that mattered, and relaxed to both sides of each. The other methods were run only at the first site and r²SCAN's one or two highest tops, so they can miss their own highest. It's that atom's own barrier, with no field and no other defect. The charge is the whole cell's, and the barrier has no correction for its images. The film's strain energy is that of its atoms as they stand, with the guest taken away, over the untouched film. Its lasting change compares the last site with the first, each emptied and relaxed. Two of the film's atoms count as bonded up to 0.33 Å over their covalent radii's sum, unless both are Si, Ge, B or P and they share two or more N, O or C neighbours. A bond is listed as broken or made only if their distance also changes by over 0.5 Å, and a metal's contacts with metals, Si or Ge aren't listed.", "this_charge's_mean_energy_over_the_stablest_at_mid-gap_eV": {"r²SCAN": 0.0, "HSE06": 0.0}, "methods_spread_percent_of_r²SCAN's": 9, "methods_agree_on_the_cells'_order": true, "by_cell": {"cell 1": {"search": "243 pulls and 19 bands met 252 sites and 16 converged saddles, in 18,441 force calls, of which the last 1,501 gained little or nothing.", "r²SCAN": {"lowest_site": {"film's_bonds_changed": {"broken": {"W–O": 15}, "made": {"W–O": 11}}, "neighbours_Å": "O 1.78, O 1.87, O 1.89, O 1.90, O 2.16", "guest's_Bader_charge_e": 2.36, "cell's_moment_μB": 0, "film's_strain_energy_eV": 5.97, "atoms_within_3.6_Å_of_the_guest_xyz": "O 0.13 -1.41 1.08; O -0.59 -1.05 -1.42; O -1.67 0.87 0.18; O 1.42 0.80 -0.97; O 0.81 1.19 1.61; W 2.82 1.91 -0.65; W -0.96 -2.95 1.60; O -1.05 -3.31 -0.32; W -1.75 -2.46 -1.77"}, "highest_top": {"distance_from_the_lowest_site_Å": 3.2, "film's_bonds_changed_since_then": {"broken": {"W–O": 2}, "made": {"W–O": 2}}, "neighbours_Å": "O 1.58, O 1.89, O 2.31, O 2.35", "guest's_Bader_charge_e": 2.19, "cell's_moment_μB": 0, "film's_strain_energy_eV": 7.45, "atoms_within_3.6_Å_of_the_guest_xyz": "O -0.36 -0.21 1.53; O -1.68 0.13 -0.84; O 0.79 2.11 0.50; O 0.42 -2.29 -0.32; O -3.02 -0.96 0.99; W -3.51 -0.19 -0.72"}, "hops": [{"top_eV": 3.17, "neighbours_at_the_top_Å": "O 1.58, O 1.89, O 2.31, O 2.35", "next_site_eV": 2.02, "neighbours_there_Å": "O 1.59, O 1.89, O 1.92", "guest_moves_Å": 3.8, "film's_largest_move_Å": 3.5, "lesser_sites_passed": 2}, {"top_eV": 2.35, "neighbours_at_the_top_Å": "O 1.58, O 1.88, O 1.92", "next_site_eV": 1.26, "neighbours_there_Å": "O 1.59, O 1.97, O 1.98, O 2.00", "guest_moves_Å": 2.1, "film's_largest_move_Å": 4.3}, {"top_eV": 1.52, "neighbours_at_the_top_Å": "O 1.61, O 1.98, O 2.06, O 2.07, O 2.16", "next_site_eV": 0.79, "neighbours_there_Å": "O 1.77, O 1.86, O 1.95, O 1.98, O 2.06", "guest_moves_Å": 1.1, "film's_largest_move_Å": 2.9}, {"top_eV": 1.61, "neighbours_at_the_top_Å": "O 1.84, O 1.85, O 1.87, O 1.92, O 2.28", "next_site_eV": 0.09, "neighbours_there_Å": "O 1.78, O 1.80, O 1.86, O 1.91, O 2.64", "guest_moves_Å": 2.1, "film's_largest_move_Å": 1.8, "lesser_sites_passed": 2}, {"top_eV": 2.21, "neighbours_at_the_top_Å": "O 1.77, O 1.82, O 1.87, O 1.94, O 2.35", "next_site_eV": 1.91, "neighbours_there_Å": "O 1.74, O 1.87, O 1.92, O 2.07, O 2.08", "guest_moves_Å": 2.3, "film's_largest_move_Å": 3.3, "lesser_sites_passed": 3}, {"top_eV": 2.63, "neighbours_at_the_top_Å": "O 1.70, O 1.86, O 1.92, O 2.09, O 2.14", "next_site_eV": 2.63, "neighbours_there_Å": "O 1.70, O 1.86, O 1.92, O 2.09, O 2.14", "guest_moves_Å": 1.1, "film's_largest_move_Å": 0.9}], "film's_bonds_changed_at_the_end": {"broken": {"W–O": 6}, "made": {"W–O": 8}}, "lasting_change_in_the_film_eV": 0.92}}, "cell 2": {"search": "231 pulls and 5 bands met 228 sites and 20 converged saddles, in 17,229 force calls, of which the last 5,172 gained little or nothing.", "r²SCAN": {"lowest_site": {"film's_bonds_changed": {"broken": {"W–O": 16}, "made": {"W–O": 11}}, "neighbours_Å": "O 1.74, O 1.88, O 1.91, O 1.95, O 2.21", "guest's_Bader_charge_e": 2.35, "cell's_moment_μB": 0, "film's_strain_energy_eV": 5.83, "atoms_within_3.6_Å_of_the_guest_xyz": "O 1.73 -0.09 0.17; O -0.29 0.17 1.85; O -0.76 -1.74 -0.20; O -0.33 1.91 -0.15; O 0.32 0.04 -2.19; W 2.41 0.49 1.93; O 1.84 2.18 1.46; O 2.07 -1.51 2.21; W 0.67 3.32 0.31"}, "highest_top": {"distance_from_the_lowest_site_Å": 9.9, "film's_bonds_changed_since_then": {"broken": {"W–O": 7}, "made": {"W–O": 8}}, "neighbours_Å": "O 1.71, O 1.78, O 1.91, O 2.26, O 2.39", "guest's_Bader_charge_e": 2.24, "cell's_moment_μB": 0, "film's_strain_energy_eV": 7.47, "atoms_within_3.6_Å_of_the_guest_xyz": "O 0.70 1.29 -0.87; O 0.07 0.72 1.63; O -1.53 -1.00 -0.55; O 2.20 -0.01 0.53; O -1.70 1.68 0.09; W 1.79 1.97 0.71; W -1.29 2.31 1.85; O 0.46 3.12 1.11; W -2.33 -2.41 0.27"}, "hops": [{"top_eV": 0.71, "neighbours_at_the_top_Å": "O 1.76, O 1.76, O 1.90, O 1.92", "next_site_eV": 0.17, "neighbours_there_Å": "O 1.75, O 1.90, O 1.92, O 1.97, O 2.03", "guest_moves_Å": 0.0, "film's_largest_move_Å": 2.9}, {"top_eV": 2.98, "neighbours_at_the_top_Å": "O 1.78, O 1.80, O 1.88, O 2.00, O 2.79", "next_site_eV": 1.33, "neighbours_there_Å": "O 1.80, O 1.81, O 1.96, O 2.03, O 2.15", "guest_moves_Å": 3.6, "film's_largest_move_Å": 3.2, "lesser_sites_passed": 3}, {"top_eV": 3.23, "top_is": "the highest point of a pull or a band, as no saddle converged", "neighbours_at_the_top_Å": "O 1.80, O 1.83, O 1.95, O 2.02, O 2.34", "next_site_eV": 0.67, "neighbours_there_Å": "O 1.84, O 1.86, O 1.91, O 1.96, O 2.12", "guest_moves_Å": 1.3, "film's_largest_move_Å": 1.7, "lesser_sites_passed": 1}, {"top_eV": 3.01, "neighbours_at_the_top_Å": "O 1.72, O 1.77, O 1.89, O 2.40, O 2.81", "next_site_eV": 1.44, "neighbours_there_Å": "O 1.81, O 1.87, O 1.91, O 1.93, O 2.04", "guest_moves_Å": 3.2, "film's_largest_move_Å": 1.5, "lesser_sites_passed": 4}, {"top_eV": 3.1, "top_is": "the highest point of a pull or a band, as no saddle converged", "neighbours_at_the_top_Å": "O 1.85, O 1.87, O 1.92, O 1.95, O 2.05", "next_site_eV": 1.87, "neighbours_there_Å": "O 1.76, O 1.87, O 1.94, O 1.97, O 2.01", "guest_moves_Å": 2.2, "film's_largest_move_Å": 2.0, "lesser_sites_passed": 2}, {"top_eV": 3.26, "neighbours_at_the_top_Å": "O 1.71, O 1.78, O 1.91, O 2.26, O 2.39", "next_site_eV": 1.86, "neighbours_there_Å": "O 1.79, O 1.86, O 1.87, O 1.96, O 2.17", "guest_moves_Å": 2.7, "film's_largest_move_Å": 1.8, "lesser_sites_passed": 2}], "film's_bonds_changed_at_the_end": {"broken": {"W–O": 9}, "made": {"W–O": 7}}, "lasting_change_in_the_film_eV": 0.68}}}, "doubts": ["Some of these results are doubtful; see the notes after them."], "notes_on_the_results": {"doubts": ["In cell 1 the guest leaves the film damaged, so a lower way probably exists, which may be a collective one.", "The search in cell 1 was still finding lower chains or sites near its end.", "In cell 2 the guest leaves the film damaged, so a lower way probably exists, which may be a collective one."]}, "run_times": ["further relaxations at one charge, in r²SCAN at the searches' cutoff, in our DFT code, 2 runs (109 atoms): 203 to 205 s each on one H100.", "a stretch of the search for hops, in r²SCAN at the searches' cutoff, in our DFT code, 4 runs (109 atoms): 376 to 1,781 s each on one H100.", "searches for saddles and their ends with a learned potential, and not DFT, 4 runs (109 atoms): 349 to 633 s each on one shared H100.", "bands that could complete a lower chain, in r²SCAN at the searches' cutoff, in our DFT code (109 atoms): 41 s on one H100.", "single points in r²SCAN, with the search for lower states, in our DFT code, 8 runs (108 to 109 atoms): 404 to 1,467 s each on 8 vCPUs (AMD EPYC 9755).", "single points in r²SCAN, then r²SCAN+rVV10, then PBEsol, with the search for lower states, in our DFT code, 5 runs (109 atoms): 192 to 332 s each on 8 vCPUs (AMD EPYC 9755).", "single points in HSE06, then DD-PBE0, with the search for lower states, in our DFT code, 5 runs (109 atoms): 22 to 31 s each on one H100.", "relaxations of the film with the guest taken out, in r²SCAN at the searches' cutoff, in our DFT code, 2 runs (108 atoms): 703 to 1,498 s each on 4 vCPUs (AMD EPYC 9755).", "single point with r²SCAN, then the RPA, in our DFT code, 2 runs (109 atoms): 84 to 98 s each on one H100."]}